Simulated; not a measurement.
{"material": "amorphous In₁₆Te₈₄", "family": "selector and phase-change alloys", "design": {"base": "Te", "second": "In", "second_percent": 16, "third": null, "third_percent": 0, "fourth": null, "fourth_percent": 0}, "nominal_atomic_percent": {"In": 16.0, "Te": 84.0}, "method": "A learned potential (a NEP) made 4 melts of about 100 atoms at 1400 K. The DFT code then cooled them on r²SCAN+rVV10's own forces, from 1200 to 300 K at 14 K/ps under 0.3 GPa, at Γ, with large-core PAW datasets, a cutoff of 300 eV, a smearing of 0.15 eV, steps of 12 fs and a loose convergence of the electrons. It then relaxed the atoms and the volume at 0 K, with its usual datasets. The load was chosen to bring six trial glasses near their measured densities when a learned potential cooled them. So fast a quench leaves more disorder than a real glass has, and the composition may really crystallise or unmix. The DFT code calculated the cells in r²SCAN+rVV10 at Γ, without spin. A cell counts as relaxed if no force is over 0.15 eV/Å. A learned potential proposes how the ions follow a strain or a field, and directions in which it slides are pinned. That can leave one cell's modulus a fifth too high. The moduli are Voigt's averages, an upper bound. Neighbours are counted within 0.4 Å of the sum of their covalent radii but not across four-membered rings, and their means are over the atoms. The mean bond length averages each kind of bond's median. The formation energy is from the elements' crystals, in the same build and at the same cutoff but on their own k-meshes, with no correction. The electrons' responses are plain r²SCAN's. ε∞ and the Born charges are by perturbation theory, on a shifted 2×2×2 mesh. The spectrum is the DFT code's, of independent electrons on a 2×2×2 mesh, with the empty bands raised by HSE06's shift. Tauc's line is fitted where α is 100,000 to 400,000 per cm. The index is at 1550 nm, from that spectrum alone. The index leaves out the defects' absorption, below the Tauc gap or under 0.25 eV in r²SCAN. From that cut up to the foot of the range of Tauc's fit, or to 0.2 eV above the cut if that is higher, ε₂ is capped by a curve of Tauc's form, (1 − cut/E)², which is scaled to meet the spectrum there, so that ε₂ falls to zero with no step. That shape is a choice. The index's standard error holds the cut and the cap still. A nearly gapless cell's index can be a fifth from the others'. In plain r²SCAN the mean gap of the cells is 0.64 eV at Γ, but 0.48 eV on the spectrum's mesh, so a gap at Γ can overstate a cell's band gap.", "check_against_measurements": "None of these values has been checked against measurements.", "density_g_per_cm3": {"mean": 5.724, "standard_error": 0.033, "cells": 4}, "youngs_modulus_gpa": null, "refractive_index": {"mean": 4.322, "standard_error": 0.071, "cells": 4}, "static_dielectric_constant": {"mean": 34.102, "standard_error": 1.368, "cells": 3}, "tauc_gap_ev": {"mean": 0.785, "standard_error": 0.017, "cells": 4}, "mean_coordination": {"mean": 2.755, "standard_error": 0.07, "cells": 4}, "mean_bond_length_angstrom": {"mean": 2.856, "standard_error": 0.007, "cells": 4}, "formation_energy_ev_per_atom": {"mean": -0.057, "standard_error": 0.004, "cells": 4}, "reuss_lower_bound_on_youngs_modulus_gpa": null, "neighbours": {"In": {"Te": {"number": 4.094, "median_distance_angstrom": 2.849}}, "Te": {"In": {"number": 0.78, "median_distance_angstrom": 2.849}, "Te": {"number": 1.72, "median_distance_angstrom": 2.862}}}, "spectrum": {"note": "Near and below the gap it includes the defect states that so fast a quench leaves. There one cell's transition can dominate, and so coarse a mesh can exaggerate it.", "photon_energy_ev": [0.3, 0.8, 1.3, 1.8, 2.3, 2.8, 3.3, 3.8], "epsilon_2": [0.0, 0.692, 8.459, 16.569, 19.122, 17.926, 13.984, 10.034]}, "each_cells_hse06_gap_between_levels_at_gamma_ev": [1.118, 0.569, 0.966, 1.04], "hse06_shift_of_the_spectrum_ev": 0.318, "each_cells_refractive_index": [4.297, 4.355, 4.485, 4.144], "notes_on_the_results": {"why_null": "Values of youngs_modulus_gpa and reuss_lower_bound_on_youngs_modulus_gpa that aren't known to be sound are left out.", "remarks": ["Cell 2 gave no response to a field. Its gap in r²SCAN is under 0.25 eV, at Γ or on a 2×2×2 mesh, which is too narrow for a response to a field.", "HSE06's highest filled and lowest empty levels at Γ may be a defect's.", "HSE06's shift is how much further apart it puts the six levels on each side of the gap, on average, than r²SCAN does.", "Tauc's line is fitted to the cells' mean r²SCAN spectrum of independent electrons, raised by HSE06's shift, where α is 100,000 to 400,000 cm⁻¹.", "The cells that have a spectrum have a mean density of 5.724 g/cm³.", "These cells' mean spectrum absorbs at the index's wavelength (α is about 6,000 cm⁻¹, before any cap), so that figure is the real part.", "The index depends on the place and the shape of its cut. With a linear ramp from 0.2 eV below the cut to 0.2 eV above it, in place of the cap, it would be 4.354."]}, "run_times": ["melt and quench on a learned NEP in LAMMPS, and an anneal on PET-MAD-S 1.6, of which only 4 hot melts are used here, 6 runs (100 atoms): 605 to 1,158 s each on 4 vCPUs (AMD EPYC, Intel Xeon).", "r²SCAN+rVV10 dynamics in the DFT code, for one of a quench's four stages, 16 runs (100 atoms): 154 to 228 s each on one H100.", "r²SCAN+rVV10 relaxation, 4 runs (100 atoms): 133 to 587 s each on 8 vCPUs (AMD EPYC, Intel Xeon).", "r²SCAN optical spectrum and HSE06 levels in the DFT code, 4 runs (100 atoms): 193 to 323 s each on 16 vCPUs (AMD EPYC, Intel Xeon).", "r²SCAN+rVV10 elastic constants in the DFT code, with the ions' moves proposed by the learned potential PET-MAD-S 1.6, 4 runs (100 atoms): 214 to 312 s each on 16 vCPUs (AMD EPYC, Intel Xeon).", "r²SCAN response to a field in the DFT code, 3 runs (100 atoms): 26 to 36 s each on one H100.", "r²SCAN+rVV10 force constants in the DFT code, along moves proposed by the learned potential PET-MAD-S 1.6, 3 runs (100 atoms): 223 to 344 s each on 16 vCPUs (Intel Xeon)."]}